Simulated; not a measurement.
{"material": "amorphous SiO₂/largely crystalline HfO₂ with an oxide layer of Pa", "family": "dipole layers between amorphous silica and largely crystalline hafnia", "design": {"dopant": "Pa", "codopant": null, "share": 50}, "added_cations_1e14_per_cm2": {"Pa": 7.26}, "method": "Learned potentials made this structure. NEP89 quenched the two films, and PET-MAD relaxed them, and then, with every mass set to 25 u, melted the middle of the stack at 5000 K, held it at 3200 K for 4.5 ps, cooled it to 1400 K in 9 ps and then to 100 K, and relaxed it. r²SCAN at 500 eV (PAW, Γ point, dipole correction) then relaxed it for up to 12 steps, towards 0.12 eV/Å. Atoms tagged 0 stayed where the potentials put them, and those tagged 2 moved as one body. The undoped stacks' and crystalline oxides' values were calculated beforehand in the DFT code, with the same PAW files. A threshold shift is the vacuum step of a blank, which is the same stack with a layer of HfO₂, less this stack's.", "check_against_measurements": "This method missed its check: for six elements, differences between mean shifts were 0.32 V off, where 0.25 was allowed and predicting no change gives 0.44. That supports a large change's direction, and not its size. The other quantities are unchecked. No measured shift was compared for Pa.", "limits": "There is no silicon channel, gate metal or fixed charge, and the layer was put at the interface by hand. The potentials have no explicit long-range electrostatics. PET-MAD's energies favour large dipoles more than r²SCAN's do, so it probably exaggerates differences between layers. The slab's free faces can set its gap. The melt's height is fixed by an assumed volume for each oxide, which the added thickness mostly repeats.", "note": "This is one small glass. Its step scatters from glass to glass by 0.6 to 1.2 V, depending on the layer, so only the mean of many is a prediction. A state's shares are as the DFT code divides it among the atoms, and another division would give other shares.", "zero_of_the_shifts": "The blank only adds HfO₂ to HfO₂, which should shift nothing, yet its vacuum step lies 0.26 ± 0.05 V from that of the stack with no layer, for an unknown cause. So the zero of these shifts is unsure by about that much, and those from the blank were mostly more negative than the measured ones.", "threshold_shift_of_all_cells_V": {"mean": -0.263, "standard_error": 0.056, "cells": 127, "mean_from_the_stack_with_no_layer": 0.001}, "r2SCAN": {"vacuum_step_hafnia_less_silica_eV": -0.896, "slab_gap_eV": 2.235, "highest_filled_state_shares": {"Si": 0.0, "O": 0.95, "Hf": 0.05, "Pa": 0.0}, "lowest_empty_state_shares": {"Si": 0.0, "O": 0.1, "Hf": 0.01, "Pa": 0.89}, "threshold_shift_V": 0.045, "largest_force_left_eV_per_angstrom": 0.537, "dopants": {"Pa": {"effective_coordination_number": 5.44, "oxygen_bond_angstrom": 2.175, "share_of_its_oxygens_on_Si": 0.19, "share_of_its_oxygens_on_Hf": 0.84}}, "Si_O_Si_bridges": 43, "oxygens_on_one_Si": 10, "O_O_bonds": 0}, "structure_from_the_learned_potentials": {"cell_angstrom": [10.5, 10.5, 30.0], "elements": "Si O Si O O O O O O Si O O O O Si Si O Si O Si O O O O Si O Si Si O O Si O O Si Si Si O O O Si O Si O O O Si Si Si Si O O O O O O O O O O O Si Si O O Si O O Si O O O O O O O Hf Hf O O Hf O O O Hf O O Hf O Hf O O Hf O Hf O O Hf Hf O O Hf O O Hf O O O O Hf Hf Hf O O O O O Hf O Hf O O O O O O O O Hf Hf O O O Hf Hf Hf O O O O O O Hf Hf O O O O Pa Pa O O O O Pa O O O O O O O O O O Pa O Pa Pa O O Pa Pa", "tags": "0001010000110101000111100111100111110110010100100001100100011101111000111121211111212121212121111122121121212222111221222221121112212212122212221111111111111111111111111111", "positions_angstrom": [[9.522, 5.212, 6.425], [1.116, 10.161, 7.635], [8.882, 2.516, 6.418], [10.349, 6.789, 10.121], [2.77, 6.05, 5.592], [1.842, 4.787, 17.725], [8.828, 3.955, 5.641], [6.67, 3.954, 8.991], [2.35, 8.626, 5.71], [1.227, 9.735, 6.046], [8.816, 8.743, 13.436], [8.421, 3.72, 12.699], [7.623, 1.512, 6.151], [4.193, 8.439, 9.949], [9.323, 7.994, 6.364], [3.385, 4.486, 9.196], [2.025, 3.406, 5.33], [4.542, 7.228, 8.875], [2.175, 1.933, 7.381], [2.305, 9.076, 13.086], [8.55, 1.138, 10.526], [0.196, 1.251, 9.187], [2.33, 0.003, 13.847], [5.944, 7.46, 8.057], [6.15, 8.318, 6.677], [9.877, 0.297, 18.454], [7.712, 8.274, 12.337], [0.064, 8.126, 9.294], [2.823, 0.276, 9.464], [8.635, 5.38, 7.792], [1.447, 2.0, 5.923], [7.257, 9.535, 11.346], [6.117, 1.761, 10.836], [5.088, 8.179, 13.976], [9.41, 5.882, 11.032], [1.517, 0.769, 14.989], [1.71, 0.561, 5.203], [4.261, 3.165, 9.554], [10.197, 5.407, 19.079], [3.375, 7.465, 6.161], [9.518, 6.581, 5.582], [7.273, 0.68, 11.42], [7.717, 8.217, 6.257], [4.342, 5.773, 9.521], [3.365, 7.484, 7.786], [2.111, 4.739, 6.306], [1.589, 4.576, 11.712], [8.258, 4.146, 8.768], [6.875, 0.624, 7.317], [3.033, 4.495, 7.602], [9.944, 7.774, 7.871], [5.075, 3.06, 18.293], [1.105, 8.179, 13.69], [5.924, 9.937, 6.769], [8.842, 2.826, 8.016], [9.77, 9.402, 9.878], [4.935, 7.755, 5.705], [0.576, 4.932, 6.804], [10.242, 9.147, 5.676], [1.645, 8.343, 9.351], [9.293, 0.349, 9.33], [5.783, 2.625, 9.465], [5.98, 1.523, 8.309], [8.288, 6.893, 11.635], [2.768, 9.236, 10.068], [8.863, 4.598, 10.198], [6.307, 7.815, 12.999], [1.67, 0.915, 8.533], [10.326, 1.927, 6.046], [8.086, 10.448, 8.162], [2.045, 4.489, 10.131], [1.265, 3.181, 12.434], [4.869, 6.186, 21.096], [8.008, 8.757, 19.998], [1.34, 4.583, 24.793], [10.138, 3.501, 13.623], [8.345, 6.028, 23.263], [4.266, 3.032, 14.182], [5.35, 9.478, 14.851], [8.352, 9.318, 18.206], [0.068, 5.273, 12.049], [10.426, 2.998, 17.269], [6.588, 2.192, 22.787], [10.425, 5.042, 16.933], [1.333, 2.14, 24.73], [8.539, 2.81, 15.106], [3.088, 3.436, 24.369], [4.485, 0.296, 17.593], [6.59, 3.442, 24.373], [0.979, 3.264, 20.552], [4.843, 9.834, 24.79], [2.916, 2.08, 20.627], [10.086, 7.435, 22.772], [3.261, 7.733, 20.674], [0.674, 10.186, 15.945], [6.113, 4.478, 15.378], [6.026, 10.345, 16.452], [4.169, 5.092, 13.762], [6.593, 10.162, 22.976], [8.345, 9.84, 24.787], [4.923, 5.009, 19.367], [3.093, 4.906, 22.977], [1.609, 6.378, 21.149], [6.611, 7.58, 20.712], [10.089, 10.162, 22.966], [9.447, 8.074, 17.143], [3.087, 2.185, 22.782], [3.154, 8.393, 16.858], [4.843, 0.777, 23.267], [10.092, 8.689, 24.355], [1.34, 0.774, 23.255], [10.081, 2.189, 22.776], [8.269, 0.908, 21.067], [8.166, 6.097, 21.141], [5.989, 1.749, 15.736], [8.341, 2.147, 24.739], [4.843, 6.025, 23.266], [3.38, 3.955, 20.173], [3.094, 8.688, 24.36], [6.603, 7.44, 22.781], [3.096, 7.434, 22.777], [3.094, 10.158, 22.969], [4.837, 4.586, 24.797], [2.272, 9.066, 19.567], [4.988, 8.717, 20.537], [1.342, 7.392, 24.725], [4.736, 1.208, 20.928], [8.26, 5.007, 19.509], [2.922, 6.368, 16.905], [8.352, 7.396, 24.738], [6.592, 4.913, 22.984], [8.631, 2.913, 19.413], [8.34, 0.781, 23.261], [1.342, 6.02, 23.259], [1.574, 5.034, 19.753], [4.835, 2.143, 24.743], [4.844, 5.561, 17.381], [4.848, 7.393, 24.736], [8.342, 4.591, 24.794], [10.091, 4.907, 22.973], [2.224, 1.428, 18.867], [6.598, 8.69, 24.366], [10.088, 3.436, 24.365], [1.343, 9.834, 24.78], [6.653, 6.28, 19.04], [2.182, 9.444, 11.541], [6.488, 3.944, 20.256], [2.483, 10.115, 17.784], [6.714, 3.026, 13.684], [2.573, 1.448, 16.02], [8.334, 5.087, 17.373], [4.857, 6.815, 14.881], [0.308, 1.754, 14.57], [4.308, 2.992, 16.304], [7.131, 0.623, 18.302], [5.708, 4.562, 12.656], [7.281, 1.058, 12.976], [8.216, 10.336, 16.063], [3.2, 6.422, 19.062], [2.735, 5.407, 12.481], [0.979, 6.781, 16.319], [3.705, 8.291, 13.17], [3.186, 4.842, 15.542], [8.186, 6.736, 15.102], [6.575, 1.846, 19.999], [1.368, 0.75, 21.183], [6.731, 6.303, 16.434], [10.167, 1.62, 20.261], [6.689, 8.488, 17.238], [10.369, 4.877, 14.952], [9.315, 1.516, 16.524], [10.008, 8.035, 15.11]]}, "structure_after_r2SCAN": {"cell_angstrom": [10.5, 10.5, 30.0], "elements": "Si O Si O O O O O O Si O O O O Si Si O Si O Si O O O O Si O Si Si O O Si O O Si Si Si O O O Si O Si O O O Si Si Si Si O O O O O O O O O O O Si Si O O Si O O Si O O O O O O O Hf Hf O O Hf O O O Hf O O Hf O Hf O O Hf O Hf O O Hf Hf O O Hf O O Hf O O O O Hf Hf Hf O O O O O Hf O Hf O O O O O O O O Hf Hf O O O Hf Hf Hf O O O O O O Hf Hf O O O O Pa Pa O O O O Pa O O O O O O O O O O Pa O Pa Pa O O Pa Pa", "tags": "0001010000110101000111100111100111110110010100100001100100011101111000111121211111212121212121111122121121212222111221222221121112212212122212221111111111111111111111111111", "positions_angstrom": [[9.522, 5.212, 6.425], [1.116, 10.161, 7.635], [8.882, 2.516, 6.418], [10.298, 6.806, 10.145], [2.77, 6.05, 5.592], [1.503, 4.909, 17.685], [8.828, 3.955, 5.641], [6.67, 3.954, 8.991], [2.35, 8.626, 5.71], [1.227, 9.735, 6.046], [8.535, 8.543, 13.693], [8.443, 3.738, 12.73], [7.623, 1.512, 6.151], [4.209, 8.446, 9.941], [9.323, 7.994, 6.364], [3.386, 4.483, 9.189], [2.025, 3.406, 5.33], [4.542, 7.228, 8.875], [2.175, 1.933, 7.381], [2.31, 9.116, 13.257], [8.553, 1.156, 10.517], [0.191, 1.261, 9.171], [2.514, 0.05, 14.007], [5.944, 7.46, 8.057], [6.15, 8.318, 6.677], [9.793, 0.451, 18.658], [7.62, 8.233, 12.379], [0.046, 8.132, 9.311], [2.785, 0.277, 9.518], [8.635, 5.38, 7.792], [1.447, 2.0, 5.923], [7.343, 9.551, 11.406], [6.127, 1.768, 10.833], [5.11, 8.181, 14.038], [9.396, 5.87, 11.062], [1.676, 0.857, 15.114], [1.71, 0.561, 5.203], [4.265, 3.167, 9.556], [9.949, 5.475, 19.118], [3.375, 7.465, 6.161], [9.518, 6.581, 5.582], [7.293, 0.7, 11.433], [7.717, 8.217, 6.257], [4.334, 5.775, 9.523], [3.365, 7.484, 7.786], [2.111, 4.739, 6.306], [1.601, 4.555, 11.691], [8.258, 4.146, 8.768], [6.875, 0.624, 7.317], [3.033, 4.495, 7.602], [9.944, 7.774, 7.871], [5.075, 2.978, 18.424], [0.931, 8.496, 13.808], [5.924, 9.937, 6.769], [8.842, 2.826, 8.016], [9.763, 9.418, 9.88], [4.935, 7.755, 5.705], [0.576, 4.932, 6.804], [10.242, 9.147, 5.676], [1.628, 8.362, 9.471], [9.291, 0.36, 9.321], [5.787, 2.626, 9.461], [5.98, 1.523, 8.309], [8.261, 6.871, 11.688], [2.79, 9.243, 10.145], [8.865, 4.596, 10.2], [6.084, 7.866, 12.8], [1.67, 0.915, 8.533], [10.326, 1.927, 6.046], [8.086, 10.448, 8.162], [2.034, 4.475, 10.108], [1.307, 3.15, 12.408], [4.666, 6.139, 21.192], [7.819, 8.732, 20.13], [1.124, 4.551, 24.908], [10.187, 3.408, 13.619], [8.129, 5.996, 23.378], [4.376, 3.174, 14.193], [5.47, 9.488, 14.854], [8.365, 9.399, 18.426], [0.088, 5.248, 12.047], [10.131, 3.145, 17.384], [6.372, 2.16, 22.902], [10.062, 5.227, 16.835], [1.117, 2.107, 24.845], [8.531, 2.71, 15.063], [2.873, 3.403, 24.484], [4.523, 0.093, 17.619], [6.374, 3.41, 24.488], [0.794, 3.24, 20.55], [4.627, 9.801, 24.904], [2.728, 2.084, 20.746], [9.871, 7.403, 22.887], [3.041, 7.641, 20.78], [0.853, 10.318, 16.14], [6.156, 4.434, 15.588], [6.093, 10.359, 16.503], [4.202, 5.184, 13.744], [6.377, 10.13, 23.091], [8.13, 9.808, 24.902], [4.728, 4.972, 19.474], [2.877, 4.874, 23.092], [1.408, 6.281, 21.227], [6.402, 7.566, 20.828], [9.874, 10.129, 23.08], [9.724, 8.348, 17.487], [2.872, 2.153, 22.896], [3.08, 8.307, 16.978], [4.627, 0.744, 23.382], [9.877, 8.657, 24.47], [1.125, 0.741, 23.369], [9.866, 2.157, 22.89], [8.006, 0.887, 21.168], [7.942, 6.09, 21.264], [5.948, 1.761, 15.798], [8.125, 2.115, 24.854], [4.627, 5.992, 23.381], [3.155, 3.923, 20.138], [2.878, 8.655, 24.474], [6.387, 7.408, 22.896], [2.88, 7.401, 22.892], [2.879, 10.126, 23.084], [4.621, 4.553, 24.912], [2.072, 8.973, 19.67], [4.76, 8.653, 20.605], [1.126, 7.36, 24.84], [4.567, 1.248, 21.02], [8.077, 4.99, 19.663], [2.704, 6.326, 16.946], [8.137, 7.364, 24.852], [6.376, 4.88, 23.098], [8.42, 2.929, 19.684], [8.125, 0.748, 23.376], [1.126, 5.987, 23.374], [1.329, 5.034, 19.741], [4.62, 2.11, 24.858], [4.668, 5.43, 17.457], [4.632, 7.361, 24.85], [8.126, 4.558, 24.909], [9.876, 4.874, 23.088], [2.314, 1.322, 18.963], [6.382, 8.658, 24.48], [9.872, 3.404, 24.48], [1.128, 9.801, 24.895], [6.465, 6.29, 19.11], [2.404, 9.413, 11.692], [6.268, 3.944, 20.41], [2.512, 10.036, 17.946], [6.775, 3.078, 13.72], [2.699, 1.641, 16.092], [8.01, 4.908, 17.558], [5.191, 6.811, 14.939], [0.399, 1.72, 14.625], [4.384, 3.119, 16.327], [7.126, 0.652, 18.301], [5.865, 4.714, 12.797], [7.293, 1.114, 12.978], [8.417, 10.304, 16.11], [3.007, 6.364, 19.124], [2.774, 5.381, 12.436], [0.836, 6.856, 16.169], [3.558, 8.122, 13.586], [3.194, 4.98, 15.502], [8.646, 6.56, 15.792], [6.361, 1.88, 20.023], [1.178, 0.772, 21.287], [6.649, 6.266, 16.662], [9.918, 1.64, 20.531], [6.839, 8.475, 17.255], [10.504, 4.623, 15.034], [9.407, 1.541, 16.587], [9.94, 8.333, 15.37]]}, "run_times": ["melt and quench of 2 cells with the learned potential PET-MAD, 64 runs (172 atoms): 2,159 to 5,336 s each on 4 vCPUs (AMD EPYC, Intel Xeon).", "r²SCAN relaxation, 128 runs (172 atoms): 265 to 5,356 s each on 16 vCPUs (AMD EPYC, Intel Xeon).", "HSE06 single point, 4 runs (172 atoms): 489 to 1,378 s each on 16 vCPUs (AMD EPYC, Intel Xeon)."]}